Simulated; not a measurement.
{"series": "Ions by the loss of O from PO2X, in the gas", "what_changes": "the ligand X", "about": "These values are gathered from the members' own records, and the series may have further members that aren't given here. A pair of members is compared in the methods that have both. The methods disagree on it if two put it in opposite orders, each by more than any stated margin, and it's otherwise too close to tell if one is within that margin. Signs are counted likewise. A percentage is null where the mean size is within the margin. Agreement between methods doesn't show that they're right.", "quantities": [{"quantity": "the threshold at 0 K of dissociative attachment, with the electron on what is lost, in eV", "methods_and_checks": ["A threshold is the least energy that an electron has to bring for the parts at rest, with no barrier or resonance calculated, and a negative one means that the step gives out energy. Single points in PySCF, in a triple-zeta basis with diffuse functions (quadruple zeta for CCSD(T)), on ωB97X-D3(BJ) structures, with a shared spin–orbit shift and, unless the value is vertical, zero-point energy. A member may never have been made. Each ion has the lowest form that any start reached. Other isomers weren't searched for, and may lie lower. Thresholds of attachment aren't checked against measurements."], "members": [{"member": "e⁻ + PO2H → P(O)H + O⁻ (X = H)", "ωB97M-V": 4.25, "PBE0-D3(BJ)": 4.4, "r²SCAN-D4": 4.51, "B2GP-PLYP-D3(BJ)": 4.39, "CCSD(T)": 4.36}, {"member": "e⁻ + PO2F → POF + O⁻ (X = F)", "ωB97M-V": 3.11, "PBE0-D3(BJ)": 3.3, "r²SCAN-D4": 3.4, "B2GP-PLYP-D3(BJ)": 3.26, "CCSD(T)": 3.27}, {"member": "e⁻ + PO2Cl → POCl + O⁻ (X = Cl)", "ωB97M-V": 3.31, "PBE0-D3(BJ)": 3.46, "r²SCAN-D4": 3.54, "B2GP-PLYP-D3(BJ)": 3.43, "CCSD(T)": 3.45}, {"member": "e⁻ + PO2Br → POBr + O⁻ (X = Br)", "ωB97M-V": 3.35, "PBE0-D3(BJ)": 3.48, "r²SCAN-D4": 3.55, "B2GP-PLYP-D3(BJ)": 3.46, "CCSD(T)": 3.48}, {"member": "e⁻ + PO2I → POI + O⁻ (X = I)", "ωB97M-V": 3.49, "PBE0-D3(BJ)": 3.59, "r²SCAN-D4": 3.65, "B2GP-PLYP-D3(BJ)": 3.59, "CCSD(T)": 3.6}, {"member": "e⁻ + PO2(OH) → PO(OH) + O⁻ (X = OH, hydroxo)", "ωB97M-V": 3.38, "PBE0-D3(BJ)": 3.55, "r²SCAN-D4": 3.63, "B2GP-PLYP-D3(BJ)": 3.51, "CCSD(T)": 3.52}], "agreement": {"margin": 0.05, "all methods": {"on_each_member's_sign": {"agree": 6, "disagree": 0}, "on_each_pair's_order": {"agree": 12, "disagree": 0, "too_close_to_tell": 3}}, "PBE0-D3(BJ) against ωB97M-V": {"on_each_member's_sign": {"agree": 6, "disagree": 0}, "on_each_pair's_order": {"agree": 12, "disagree": 0, "too_close_to_tell": 3}, "mean_difference": 0.148, "mean_absolute_difference_as_percent_of_the_mean_size": 4.3, "mean_absolute_difference_in_changes_between_members_as_percent_of_their_mean_size": 9.1}, "r²SCAN-D4 against ωB97M-V": {"on_each_member's_sign": {"agree": 6, "disagree": 0}, "on_each_pair's_order": {"agree": 12, "disagree": 0, "too_close_to_tell": 3}, "mean_difference": 0.232, "mean_absolute_difference_as_percent_of_the_mean_size": 6.7, "mean_absolute_difference_in_changes_between_members_as_percent_of_their_mean_size": 13.6}, "B2GP-PLYP-D3(BJ) against ωB97M-V": {"on_each_member's_sign": {"agree": 6, "disagree": 0}, "on_each_pair's_order": {"agree": 13, "disagree": 0, "too_close_to_tell": 2}, "mean_difference": 0.125, "mean_absolute_difference_as_percent_of_the_mean_size": 3.6, "mean_absolute_difference_in_changes_between_members_as_percent_of_their_mean_size": 5.6}, "CCSD(T) against ωB97M-V": {"on_each_member's_sign": {"agree": 6, "disagree": 0}, "on_each_pair's_order": {"agree": 13, "disagree": 0, "too_close_to_tell": 2}, "mean_difference": 0.132, "mean_absolute_difference_as_percent_of_the_mean_size": 3.8, "mean_absolute_difference_in_changes_between_members_as_percent_of_their_mean_size": 5.6}}}, {"quantity": "the threshold at 0 K of dissociative ionisation, in eV", "methods_and_checks": ["A threshold is the least energy that an electron has to bring for the parts at rest, with no barrier or resonance calculated, and a negative one means that the step gives out energy. Single points in PySCF, in a triple-zeta basis with diffuse functions (quadruple zeta for CCSD(T)), on ωB97X-D3(BJ) structures, with a shared spin–orbit shift and, unless the value is vertical, zero-point energy. A member may never have been made. Each ion has the lowest form that any start reached. Other isomers weren't searched for, and may lie lower. The check that follows covers only the members that are marked as within it. On 16 measured thresholds of dissociative ionisation (of halomethanes, three hydrides and three carbonyls), ωB97M-V is off by a mean of 0.25 eV (2.1%), which passes the limit of 3% that was set beforehand, as do its trends."], "members": [{"member": "e⁻ + PO2H → P(O)H⁺ + O + 2 e⁻ (X = H)", "ωB97M-V": 16.02, "PBE0-D3(BJ)": 15.98, "r²SCAN-D4": 16.1, "B2GP-PLYP-D3(BJ)": 16.08, "CCSD(T)": 16.1}, {"member": "e⁻ + PO2F → POF⁺ + O + 2 e⁻ (X = F)", "ωB97M-V": 16.51, "PBE0-D3(BJ)": 16.45, "r²SCAN-D4": 16.52, "B2GP-PLYP-D3(BJ)": 16.59, "CCSD(T)": 16.6}, {"member": "e⁻ + PO2Cl → POCl⁺ + O + 2 e⁻ (X = Cl)", "ωB97M-V": 15.82, "PBE0-D3(BJ)": 15.72, "r²SCAN-D4": 15.8, "B2GP-PLYP-D3(BJ)": 15.78, "CCSD(T)": 15.87}, {"member": "e⁻ + PO2Br → POBr⁺ + O + 2 e⁻ (X = Br)", "ωB97M-V": 15.51, "PBE0-D3(BJ)": 15.4, "r²SCAN-D4": 15.5, "B2GP-PLYP-D3(BJ)": 15.44, "CCSD(T)": 15.55}, {"member": "e⁻ + PO2I → POI⁺ + O + 2 e⁻ (X = I)", "ωB97M-V": 14.51, "PBE0-D3(BJ)": 14.66, "r²SCAN-D4": 14.86, "B2GP-PLYP-D3(BJ)": 14.56, "CCSD(T)": 14.63}, {"member": "e⁻ + PO2(OH) → PO(OH)⁺ + O + 2 e⁻ (X = OH, hydroxo)", "ωB97M-V": 15.82, "PBE0-D3(BJ)": 15.72, "r²SCAN-D4": 15.77, "B2GP-PLYP-D3(BJ)": 15.81, "CCSD(T)": 15.9}], "agreement": {"margin": 0.05, "all methods": {"on_each_member's_sign": {"agree": 6, "disagree": 0}, "on_each_pair's_order": {"agree": 14, "disagree": 0, "too_close_to_tell": 1}}, "PBE0-D3(BJ) against ωB97M-V": {"on_each_member's_sign": {"agree": 6, "disagree": 0}, "on_each_pair's_order": {"agree": 14, "disagree": 0, "too_close_to_tell": 1}, "mean_difference": -0.0433, "mean_absolute_difference_as_percent_of_the_mean_size": 0.6, "mean_absolute_difference_in_changes_between_members_as_percent_of_their_mean_size": 13.2}, "r²SCAN-D4 against ωB97M-V": {"on_each_member's_sign": {"agree": 6, "disagree": 0}, "on_each_pair's_order": {"agree": 14, "disagree": 0, "too_close_to_tell": 1}, "mean_difference": 0.06, "mean_absolute_difference_as_percent_of_the_mean_size": 0.6, "mean_absolute_difference_in_changes_between_members_as_percent_of_their_mean_size": 20.1}, "B2GP-PLYP-D3(BJ) against ωB97M-V": {"on_each_member's_sign": {"agree": 6, "disagree": 0}, "on_each_pair's_order": {"agree": 14, "disagree": 0, "too_close_to_tell": 1}, "mean_difference": 0.0117, "mean_absolute_difference_as_percent_of_the_mean_size": 0.3, "mean_absolute_difference_in_changes_between_members_as_percent_of_their_mean_size": 9.6}, "CCSD(T) against ωB97M-V": {"on_each_member's_sign": {"agree": 6, "disagree": 0}, "on_each_pair's_order": {"agree": 14, "disagree": 0, "too_close_to_tell": 1}, "mean_difference": 0.0767, "mean_absolute_difference_as_percent_of_the_mean_size": 0.5, "mean_absolute_difference_in_changes_between_members_as_percent_of_their_mean_size": 4.5}}}, {"quantity": "the threshold at 0 K of dissociative attachment, with the electron on what remains, in eV", "methods_and_checks": ["A threshold is the least energy that an electron has to bring for the parts at rest, with no barrier or resonance calculated, and a negative one means that the step gives out energy. Single points in PySCF, in a triple-zeta basis with diffuse functions (quadruple zeta for CCSD(T)), on ωB97X-D3(BJ) structures, with a shared spin–orbit shift and, unless the value is vertical, zero-point energy. A member may never have been made. Each ion has the lowest form that any start reached. Other isomers weren't searched for, and may lie lower. Thresholds of attachment aren't checked against measurements."], "members": [{"member": "e⁻ + PO2H → P(O)H⁻ + O (X = H)", "ωB97M-V": 4.73, "PBE0-D3(BJ)": 4.55, "r²SCAN-D4": 4.72, "B2GP-PLYP-D3(BJ)": 4.74, "CCSD(T)": 4.76}, {"member": "e⁻ + PO2F → POF⁻ + O (X = F)", "ωB97M-V": 3.91, "PBE0-D3(BJ)": 3.79, "r²SCAN-D4": 3.98, "B2GP-PLYP-D3(BJ)": 3.9, "CCSD(T)": 3.98}, {"member": "e⁻ + PO2Cl → POCl⁻ + O (X = Cl)", "ωB97M-V": 3.5, "PBE0-D3(BJ)": 3.38, "r²SCAN-D4": 3.55, "B2GP-PLYP-D3(BJ)": 3.47, "CCSD(T)": 3.54}, {"member": "e⁻ + PO2Br → POBr⁻ + O (X = Br)", "ωB97M-V": 3.35, "PBE0-D3(BJ)": 3.23, "r²SCAN-D4": 3.4, "B2GP-PLYP-D3(BJ)": 3.32, "CCSD(T)": 3.38}, {"member": "e⁻ + PO2I → POI⁻ + O (X = I)", "ωB97M-V": 3.24, "PBE0-D3(BJ)": 3.12, "r²SCAN-D4": 3.29, "B2GP-PLYP-D3(BJ)": 3.23, "CCSD(T)": 3.28}, {"member": "e⁻ + PO2(OH) → PO(OH)⁻ + O (X = OH, hydroxo)", "ωB97M-V": 4.61, "PBE0-D3(BJ)": 4.48, "r²SCAN-D4": 4.65, "B2GP-PLYP-D3(BJ)": 4.59, "CCSD(T)": 4.64}], "agreement": {"margin": 0.05, "all methods": {"on_each_member's_sign": {"agree": 6, "disagree": 0}, "on_each_pair's_order": {"agree": 15, "disagree": 0}}, "PBE0-D3(BJ) against ωB97M-V": {"on_each_member's_sign": {"agree": 6, "disagree": 0}, "on_each_pair's_order": {"agree": 15, "disagree": 0}, "mean_difference": -0.132, "mean_absolute_difference_as_percent_of_the_mean_size": 3.4, "mean_absolute_difference_in_changes_between_members_as_percent_of_their_mean_size": 2.8}, "r²SCAN-D4 against ωB97M-V": {"on_each_member's_sign": {"agree": 6, "disagree": 0}, "on_each_pair's_order": {"agree": 15, "disagree": 0}, "mean_difference": 0.0417, "mean_absolute_difference_as_percent_of_the_mean_size": 1.2, "mean_absolute_difference_in_changes_between_members_as_percent_of_their_mean_size": 3.7}, "B2GP-PLYP-D3(BJ) against ωB97M-V": {"on_each_member's_sign": {"agree": 6, "disagree": 0}, "on_each_pair's_order": {"agree": 15, "disagree": 0}, "mean_difference": -0.015, "mean_absolute_difference_as_percent_of_the_mean_size": 0.5, "mean_absolute_difference_in_changes_between_members_as_percent_of_their_mean_size": 2.3}, "CCSD(T) against ωB97M-V": {"on_each_member's_sign": {"agree": 6, "disagree": 0}, "on_each_pair's_order": {"agree": 15, "disagree": 0}, "mean_difference": 0.04, "mean_absolute_difference_as_percent_of_the_mean_size": 1.0, "mean_absolute_difference_in_changes_between_members_as_percent_of_their_mean_size": 2.1}}}]}